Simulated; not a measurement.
{"material": "Cu2As", "space_group": "P4/nmm (129)", "method": "Plane-wave PAW DFT in our DFT code, on a perfect, fully ordered crystal, which may really be disordered, or stable only at another pressure or temperature. The main method, r²SCAN, relaxed it at 0 K within its space group, and searched its primitive cell for a lower electronic or magnetic state. Its Fermi surface is in r²SCAN, PBEsol, LAK (the meta-GGA of Lebeda, Aschebrock and Kümmel), HSE06 and r²SCAN with spin–orbit coupling, all from that structure and any moments, with no further search. Spin–orbit coupling is left out unless it's named. The interpolated bands were cut into sheets at a row of energies, for a thermal mean at 295 K, and Chambers's formula was summed over the electrons' semiclassical orbits on them, without magnetic breakdown. Except in any section on phonons, the scattering isn't calculated. Every state is assumed to have either the same mean free path λ or the same relaxation time, whose size then cancels from the weak-field Hall coefficient.", "definitions": "The Hall tensor R is that of E = (R B) × J, and is negative for electrons. Its mean is a third of its trace. The Hall density is 1/|eR|, from that mean, and counts the carriers only for a single round pocket. ρλ is the resistivity times an equal path, and its mean is that of the mean conductivity. The Hall mobility is the size of the mean R over the mean resistivity, so in an anisotropic metal it mixes directions. It's left out where the anisotropy is extreme, or puts it above the mobility for every choice of axes. The ballistic conductance is per area of the named plane. x lies along a, y in the plane of a and b, and z at right angles to both.", "tests": "Our tests, as shares of a Hall tensor's largest component (or of 0.5e-10 m³/C, if that is more), for assumed scattering: in the main method, finer meshes and sheets moved about 4,000 metals' tensors at 0 K by a median 0.3%, about one in 100 by over 10%, and the worst by 56%. Our own sum over the triangles stands in for the orbits where the usual sheets failed, where ρλ differs over tenfold between directions, or where the tensors at 0 and 295 K lie very far apart. In PBEsol, VASP with BoltzTraP2 repeated 131 cells of up to 8 atoms within a median 2.5% for equal paths and 5% for equal times, though a tenth were over about 20% off, and the worst 73%. The finer settings moved the mean transverse magnetoresistance at 100 T nm by a median 0.3% of itself and up to 20%, where it's over 0.001%. HSE06's k-mesh is twice as coarse as the others', and neither it nor the phonons' meshes were tested.", "lab_check": "Our Hall coefficients missed their lab check, which was fixed beforehand for equal paths. In 15 nonmagnetic compounds at room temperature, two of them silicides and none an aluminide, the main method's differed from the measured ones by a median 59%, with one sign wrong, and 5 of 14 elements' signs were wrong too. For equal times the compounds' differed by 57%, with no sign wrong. With the phonons' own scattering they differed by 39%, with no sign wrong, in the 14 that gave a value. Most of the measurements are of films or were read off figures, and three doubtful ones were left out. Other studies of three of our worst misses, which we looked for only afterwards, differ from those used by up to tenfold and lie nearer to ours, so these figures may overstate our errors up to twofold.", "doubts": ["Some of these results are doubtful; see the notes after them."], "with_the_phonons'_scattering": "Its phonons weren't calculated, so its stability is unchecked too.", "Hall_coefficient_at_295_K_for_assumed_scattering_1e-10_m3_C": {"r²SCAN": {"equal_mean_free_paths": {"field along a": 0.264, "field along c": 1.67, "mean": 0.733}, "equal_relaxation_times": {"field along a": 0.532, "field along c": 1.4, "mean": 0.823}}, "PBEsol": {"equal_mean_free_paths": {"field along a": 0.291, "field along c": 1.71, "mean": 0.764}, "equal_relaxation_times": {"field along a": 0.688, "field along c": 1.45, "mean": 0.941}}, "LAK": {"equal_mean_free_paths": {"field along a": 0.408, "field along c": 1.61, "mean": 0.808}, "equal_relaxation_times": {"field along a": 0.491, "field along c": 1.39, "mean": 0.792}}, "HSE06": {"equal_mean_free_paths": {"field along a": 0.303, "field along c": 1.6, "mean": 0.735}, "equal_relaxation_times": {"field along a": 0.38, "field along c": 1.26, "mean": 0.675}}, "r²SCAN with spin–orbit coupling": {"equal_mean_free_paths": {"field along a": 0.393, "field along c": 1.72, "mean": 0.835}, "equal_relaxation_times": {"field along a": 0.669, "field along c": 1.46, "mean": 0.934}}}, "its_mean_for_equal_paths": {"sign": "All 5 methods with a value have it positive, though they share that assumption.", "range_across_methods_1e-10_m3_C": 0.102, "as_percent_of_their_mean_size": 13.0}, "from_that_mean": {"r²SCAN": {"sign": "as of holes", "Hall_density_1e22_per_cm3": 8.51, "Hall_density_per_atom": 1.19, "Hall_mobility_for_each_nm_of_path_cm2_V_s": 0.708}, "PBEsol": {"sign": "as of holes", "Hall_density_1e22_per_cm3": 8.17, "Hall_density_per_atom": 1.14, "Hall_mobility_for_each_nm_of_path_cm2_V_s": 0.747}, "LAK": {"sign": "as of holes", "Hall_density_1e22_per_cm3": 7.72, "Hall_density_per_atom": 1.08, "Hall_mobility_for_each_nm_of_path_cm2_V_s": 0.767}, "HSE06": {"sign": "as of holes", "Hall_density_1e22_per_cm3": 8.49, "Hall_density_per_atom": 1.19, "Hall_mobility_for_each_nm_of_path_cm2_V_s": 0.689}, "r²SCAN with spin–orbit coupling": {"sign": "as of holes", "Hall_density_1e22_per_cm3": 7.48, "Hall_density_per_atom": 1.04, "Hall_mobility_for_each_nm_of_path_cm2_V_s": 0.799}}, "by_band_in_r²SCAN_for_equal_paths": {"about": "The bands near the Fermi level, upwards in energy, but for those with next to no part. Two that a screw axis sticks together on a face of the zone count as one.", "bands": [{"percent_of_the_conductivity": 17.4, "part_of_the_mean_Hall_coefficient_1e-10_m3_C": 1.34}, {"percent_of_the_conductivity": 82.6, "part_of_the_mean_Hall_coefficient_1e-10_m3_C": -0.603}]}, "magnetoresistance": {"about": "The rise of the resistivity in a field, in % and to no finer than 0.001, for equal paths. It depends only on the field times the path. A mean is over fields and currents along x, y and z. These values have no lab check.", "transverse_mean": {"r²SCAN": {"100 T nm": 1.0, "1000 T nm": 31.0}, "PBEsol": {"100 T nm": 1.0, "1000 T nm": 31.0}, "LAK": {"100 T nm": 1.0, "1000 T nm": 30.0}, "HSE06": {"100 T nm": 1.1, "1000 T nm": 31.0}, "r²SCAN with spin–orbit coupling": {"100 T nm": 1.1, "1000 T nm": 33.0}}, "longitudinal_mean": {"r²SCAN": {"100 T nm": 0.47, "1000 T nm": 13.0}, "PBEsol": {"100 T nm": 0.52, "1000 T nm": 14.0}, "LAK": {"100 T nm": 0.44, "1000 T nm": 13.0}, "HSE06": {"100 T nm": 0.46, "1000 T nm": 13.0}, "r²SCAN with spin–orbit coupling": {"100 T nm": 0.45, "1000 T nm": 12.0}}, "in_r²SCAN_at_100_T_nm": {"field along x": {"current along x": 0.41, "current along y": 0.97, "current along z": 1.3}, "field along y": {"current along x": 0.97, "current along y": 0.41, "current along z": 1.3}, "field along z": {"current along x": 0.83, "current along y": 0.83, "current along z": 0.6}}}, "Fermi_surface": {"r²SCAN": {"rho_lambda_1e-16_ohm_m2": {"along a": 9.37, "along c": 13.2, "mean": 10.4}, "mean_speed_1e5_m_s": 8.42, "ballistic_conductance_1e15_S_m2": {"(001)": 0.612, "(100)": 0.776, "(110)": 0.772, "(101)": 0.723, "(111)": 0.746}}, "PBEsol": {"rho_lambda_1e-16_ohm_m2": {"along a": 9.36, "along c": 12.5, "mean": 10.2}, "mean_speed_1e5_m_s": 8.26, "ballistic_conductance_1e15_S_m2": {"(001)": 0.634, "(100)": 0.779, "(110)": 0.778, "(101)": 0.73, "(111)": 0.754}}, "LAK": {"rho_lambda_1e-16_ohm_m2": {"along a": 9.42, "along c": 13.8, "mean": 10.5}, "mean_speed_1e5_m_s": 8.41, "ballistic_conductance_1e15_S_m2": {"(001)": 0.59, "(100)": 0.769, "(110)": 0.765, "(101)": 0.714, "(111)": 0.737}}, "HSE06": {"rho_lambda_1e-16_ohm_m2": {"along a": 9.49, "along c": 14.2, "mean": 10.7}, "mean_speed_1e5_m_s": 10.1, "ballistic_conductance_1e15_S_m2": {"(001)": 0.576, "(100)": 0.76, "(110)": 0.759, "(101)": 0.703, "(111)": 0.729}}, "r²SCAN with spin–orbit coupling": {"rho_lambda_1e-16_ohm_m2": {"along a": 9.48, "along c": 13.1, "mean": 10.5}, "mean_speed_1e5_m_s": 8.37, "ballistic_conductance_1e15_S_m2": {"(001)": 0.609, "(100)": 0.767, "(110)": 0.762, "(101)": 0.717, "(111)": 0.74}}}, "at_0_K": {"Hall_coefficient_1e-10_m3_C": {"r²SCAN": {"equal_mean_free_paths": {"field along a": 0.206, "field along c": 1.69, "mean": 0.702}, "equal_relaxation_times": {"field along a": 0.52, "field along c": 1.4, "mean": 0.813}}}, "largest_change_of_a_component_with_finer_meshes_and_sheets_in_r²SCAN": {"equal_mean_free_paths": {"1e-10_m3_C": 0.001, "percent_of_the_largest_component": 0.0}, "equal_relaxation_times": {"1e-10_m3_C": 0.002, "percent_of_the_largest_component": 0.1}}}, "copper_calculated_likewise": {"Hall_coefficient_at_295_K_1e-10_m3_C": {"with_the_phonons'_scattering": {"r²SCAN": -0.399, "PBEsol": -0.389, "RPBE": -0.477}, "equal_mean_free_paths": {"r²SCAN": -0.357, "PBEsol": -0.358, "LAK": -0.35, "HSE06": -0.375}, "equal_relaxation_times": {"r²SCAN": -0.452, "PBEsol": -0.453, "LAK": -0.444, "HSE06": -0.472}}, "transverse_magnetoresistance_at_100_T_nm_percent": {"r²SCAN": 0.027, "PBEsol": 0.027, "LAK": 0.027, "HSE06": 0.028}}, "structure_in_r²SCAN": {"conventional_cell": {"lengths_A": [3.7798, 3.7798, 5.8661], "angles_deg": [90.0, 90.0, 90.0]}, "primitive_vectors_A": [[3.7798, 0.0, 0.0], [0.0, 3.7798, 0.0], [0.0, 0.0, 5.8661]], "fractional_sites": [["Cu", 0.0, 0.0, 0.0], ["Cu", 0.5, 0.5, 0.0], ["Cu", 0.5, 0.0, 0.3009], ["Cu", 0.0, 0.5, 0.6991], ["As", 0.5, 0.0, 0.7143], ["As", 0.0, 0.5, 0.2857]]}, "notes_on_the_results": {"doubts": ["In HSE06 the program warned of a possible lower state, with a gap or unpaired spins, though true metals can get that warning too. None was searched for."]}, "run_times": ["r²SCAN relaxation of the crystal, with a search for lower electronic states, in our DFT code (6 atoms): 47 s on 32 vCPUs (AMD EPYC).", "r²SCAN Fermi sheets at 295 K, with their orbits in a magnetic field, in our DFT code (6 atoms): 347 s on 16 vCPUs (Intel Xeon).", "r²SCAN Fermi sheets at 0 K, with their orbits in a magnetic field, in our DFT code, 2 runs (6 atoms): 22 to 68 s each on 16 vCPUs (Intel Xeon).", "PBEsol Fermi sheets at 295 K, with their orbits in a magnetic field, in our DFT code (6 atoms): 118 s on 16 vCPUs (AMD EPYC).", "LAK Fermi sheets at 295 K, with their orbits in a magnetic field, in our DFT code (6 atoms): 175 s on 16 vCPUs (AMD EPYC 9755).", "HSE06 Fermi sheets at 295 K, with their orbits in a magnetic field, in our DFT code (6 atoms): 124 s on 16 vCPUs (AMD EPYC).", "r²SCAN with spin–orbit coupling Fermi sheets at 295 K, with their orbits in a magnetic field, in our DFT code (6 atoms): 77 s on 16 vCPUs (AMD EPYC 9R45)."]}